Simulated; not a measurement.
{"formula": "CsTl2ZnBr5", "space_group": "I4/mcm", "property": "electric field gradients and quadrupole couplings", "method": {"name": "r²SCAN+rVV10", "program": "dft", "known_error": "In our tests on 74 crystals, 83 quadrupole couplings of various elements lay typically 10% from the measured ones, and within 25% four times in five, though small ones can be far off."}, "notes": ["The gradients are for atoms at rest. Vzz is the tensor's principal value of largest size. A coupling is the size of eQVzz/h, for the isotope's tabulated quadrupole moment Q (Stone, IAEA, INDC(NDS)-0833, 2021). A site's number counts its element's sites in the structure's order.", "Spin–orbit coupling is left out, which can move the gradients at and beside Tl. In our tests it moved some heavy elements' by next to nothing, and Bi's in Bi₂Se₃ by over half.", "We haven't compared a gradient at Tl with measurement, so the known error doesn't cover it.", "The remaining notes are on the crystal's structure and ground state.", "Without spin–orbit coupling, the gap in r²SCAN+rVV10 of a halide of Tl or Pb is typically about 10% too narrow.", "With spin–orbit coupling a gap in r²SCAN+rVV10 is usually too narrow, so it needn't be nearer the real one than the gap without."], "values": {"sites": {"Cs": {"Vzz_1e21_V_per_m2": -2.06, "asymmetry": 0.0, "isotope": "133Cs", "quadrupole_coupling_size_MHz": 0.171, "highest_NQR_line_MHz": 0.037}, "Tl": {"Vzz_1e21_V_per_m2": -8.33, "asymmetry": 0.33}, "Zn": {"Vzz_1e21_V_per_m2": -1.44, "asymmetry": 0.0, "isotope": "67Zn", "quadrupole_coupling_size_MHz": 4.24, "highest_NQR_line_MHz": 1.27}, "Br1": {"Vzz_1e21_V_per_m2": -7.51, "asymmetry": 0.0, "Vzz_axis": "along c (towards a neighbouring Cs)", "isotope": "79Br", "quadrupole_coupling_size_MHz": 56.0, "highest_NQR_line_MHz": 28.0}, "Br2": {"Vzz_1e21_V_per_m2": 23.1, "asymmetry": 0.05, "Vzz_axis": "towards a neighbouring Zn", "isotope": "79Br", "quadrupole_coupling_size_MHz": 173, "highest_NQR_line_MHz": 86.4}}}, "structure": {"cell": {"a": 8.871, "c": 14.949}, "sites": [["Cs", "4a", 0, 0, 0.25], ["Tl", "8h", 0.1567, 0.6567, 0], ["Zn", "4b", 0, 0.5, 0.25], ["Br", "4c", 0, 0, 0], ["Br", "16l", 0.1496, 0.6496, 0.3507]], "relaxed_in": "r²SCAN+rVV10", "starting_structure": "a calculated one from the Alexandria database"}, "ground_state": {"method": "r²SCAN+rVV10", "program": "dft", "energy_above_hull_meV_per_atom": 0, "magnetic_order": "none"}, "notes_on_the_results": {"notes": ["By Löwdin's projections, Br1's p orbital along the axis of Vzz holds 1.86 electrons, and the two across it 1.78 each on average; Br2's p orbital along the axis of Vzz holds 1.74 electrons, and the two across it 1.86 each on average. These counts move charge from anions to cations, so they compare only between sites with like neighbours, and to about 0.03 electron. In our tests an imbalance of under 0.2 electron followed the gradient poorly."]}, "run_times": {"this_property": ["r²SCAN+rVV10 single point with electric field gradients (18 atoms, 75 k-points): 56 s on 4 vCPUs (Intel Xeon).", "r²SCAN+rVV10 single point (18 atoms, 75 k-points): 71 s on 4 vCPUs (Intel Xeon).", "Together these used 8.5 vCPU-minutes."]}}